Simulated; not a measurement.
{"formula": "Sc2Pt5Si3", "space_group": "Cmc2_1", "property": "orbital make-up of the electronic states", "method": {"name": "r²SCAN, with Löwdin's projections of the states", "program": "our DFT code", "known_error": "In our tests on 61 crystals, our DFT code and VASP agreed within 0.05 eV on a centre and 1 point on a share nine times in ten, but another choice of orbitals often changes a share by 10 to 60% of itself, and typically moves a centre by 0.1 eV, or by 0.3 for an early metal's d and 0.7 for a metal's p."}, "notes": ["Our DFT code projects the states on free atoms' orbitals, made orthogonal by Löwdin's method, and our own script averages over energy, so counts and shares are approximate.", "A shell's centre is the mean energy of the middle 80% of its filled states, over all its element's atoms, and its marks are the means around their 10% and 90% points. Its count includes its share of the bonds, so a formally empty shell has one too.", "Energies are from the Fermi level, and states are counted down to −12 eV, or −17 for Sc 3d and Si 3p. A shell may have gaps between its marks, so its centre is a mean and needn't be a level. Weight in a distant band can pull a mark far out, and the centre too.", "Densities of states are of both spins, and are converged to about 5%, except beside narrow peaks and in dips. Those at the Fermi level are averaged over about 0.1 eV, so beside a steep edge they take in its tail.", "The rest of the states lies in shells that aren't named, such as most elements' outer s, or in no orbital, as between the atoms. Most metals' empty p shells aren't projected on, so their neighbours' counts and shares take in part of that weight.", "The d shell of Sc is wide enough to take in part of the neighbours' states, so its weight in the filled states and at the Fermi level can be too high.", "These states are calculated without spin–orbit coupling, which would split Pt 5d."], "structure": {"cell": {"a": 4.157, "b": 22.824, "c": 6.66}, "sites": [["Sc", "4a", 0, 0.0201, 0], ["Sc", "4a", 0, 0.3257, 0.0202], ["Pt", "4a", 0, 0.1064, 0.3083], ["Pt", "4a", 0, 0.1918, 0.8571], ["Pt", "4a", 0, 0.2263, 0.2742], ["Pt", "4a", 0, 0.3774, 0.5288], ["Pt", "4a", 0, 0.4509, 0.1971], ["Si", "4a", 0, 0.102, 0.6744], ["Si", "4a", 0, 0.2726, 0.5883], ["Si", "4a", 0, 0.4482, 0.8054]], "relaxed_in": "r²SCAN", "starting_structure": "a calculated one from the Alexandria database"}, "values": {"filled_shells": {"Sc 3d": {"electrons_per_atom": 1.9, "centre_eV": -2.65, "lower_mark_eV": -7.1, "upper_mark_eV": -0.3}, "Pt 5d": {"electrons_per_atom": 9.0, "centre_eV": -4.1, "lower_mark_eV": -6.3, "upper_mark_eV": -1.9}, "Si 3p": {"electrons_per_atom": 3.0, "centre_eV": -4.47, "lower_mark_eV": -7.2, "upper_mark_eV": -0.7}}, "states_at_the_fermi_level_per_eV_per_atom": 0.38, "mean_states_per_eV_per_atom_in_ranges_from_the_fermi_level": {"−1.5 to 0 eV": 0.47, "−0.3 to 0 eV": 0.42, "0 to 0.3 eV": 0.38, "0 to 1.5 eV": 0.39}, "shares_at_the_fermi_level_percent": {"Pt 5d": 30, "Sc 3d": 28, "Si 3p": 25, "the rest": 17}, "states_at_the_fermi_level_per_eV_per_atom_of_its_element": {"Sc 3d": 0.54, "Pt 5d": 0.23, "Si 3p": 0.31}}, "ground_state": {"method": "r²SCAN", "program": "our DFT code", "energy_above_hull_meV_per_atom": 76, "magnetic_order": "none"}, "notes_on_the_results": {"notes": ["Within 1.5 eV of the Fermi level the density of states, per eV and atom and averaged over about 0.1 eV, is highest (0.55) at −1.05 eV. Within 1.5 eV of the Fermi level it is lowest (0.32) at +0.70 eV."]}, "run_times": {"this_property": ["Our DFT code, r²SCAN single point with density of states (20 atoms, 486 k-points, 2,560-point k-mesh for the density of states): 5.6 min on 16 vCPUs (Intel Xeon)."]}}